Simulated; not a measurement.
{"formula": "Fe3Al2Si4", "space_group": "Cmcm", "property": "relaxed structure and ground state", "method": {"name": "OFR2", "program": "VASP 6.6.1", "in_general": "The crystal is relaxed with density functional theory in VASP, a plane-wave PAW code, using OFR2, a meta-GGA functional that takes the density's Laplacian in place of the orbitals' kinetic energy, with spin. DFT starts from a learned potential's guess (PET-MAD or PET-OMat) where that lies near the starting structure, and from the starting structure too where the guess goes far. A few collinear magnetic orders are tried wherever a moment survives, and the relaxation keeps the starting symmetry unless such an order lowers it. All this is at 0 K, for perfectly ordered crystals, without zero-point energy, spin–orbit coupling, a Hubbard U or long-range dispersion forces. VASP gives the energies, forces and stresses, and our own optimiser moves the atoms and the cell, with the stress corrected for the finite cutoff. In our tests 14 of 17 magnets with up to four atoms gave a result, for 4 to 38 core-hours each, and most larger ones hadn't after three hours on 16 CPUs. Its stress missed its energy's slope by enough to move the volumes of elemental H, Mn and Fe by 4 to 5%, and its forces on Zr were noisy by up to 0.08 eV/Å. Two elements that it doesn't take here converged in it to energies that seem too low by over 0.1 eV per atom, and a compound could do the same.", "caveats": ["In our tests this functional took one or more elements, which it isn't run on, to energies that seem too low by over 0.1 eV per atom. A compound could do the same."]}, "values": {"volume_Å3_per_atom": 12.18, "density_g_per_cm3": 5.06, "formation_energy_eV_per_atom": -0.374, "band_gap_eV": 0.0, "magnetic_order": "none"}, "structure": {"cell": {"a": 3.624, "b": 12.123, "c": 9.983}, "sites": [["Fe", "4c", 0, 0.1473, 0.25], ["Fe", "8f", 0, 0.3501, 0.1259], ["Al", "8f", 0, 0.4426, 0.6096], ["Si", "4c", 0, 0.759, 0.25], ["Si", "4c", 0, 0.9542, 0.25], ["Si", "8f", 0, 0.1806, 0.0135]], "relaxed_in": "OFR2", "starting_structure": "a measured one from the Crystallography Open Database", "before_relaxation": {"space_group": "Cmcm", "cell": {"a": 3.669, "b": 12.385, "c": 10.147}, "sites": [["Fe", "4c", 0, 0.1472, 0.25], ["Fe", "8f", 0, 0.351, 0.1254], ["Al", "8f", 0, 0.4425, 0.6086], ["Si", "4c", 0, 0.7604, 0.25], ["Si", "4c", 0, 0.9552, 0.25], ["Si", "8f", 0, 0.1809, 0.015]]}}, "measured": ["Measured at 293 K: a = 3.669 Å, b = 12.385 Å and c = 10.147 Å (Yanson et al., Acta Crystallographica C, 1996; COD 2005762). The relaxed volume is 4.9% smaller. In the measured cell, the relaxed fractional coordinates put every atom within 0.02 Å of its measured place."], "notes_on_the_results": {"notes": ["Relaxed Fe₃Al₂Si₄: space group Cmcm, 18 atoms in the primitive cell, 12.18 Å³ per atom, 5.06 g/cm³", "Neighbours: Fe1 has 5 Si (2 at 2.26, 1 at 2.34 and 2 at 2.39 Å), 4 Al at 2.54 Å and 2 Fe at 2.75 Å. Fe2 has 7 Si at 2.31 to 2.53 Å, 2 Fe at 2.48 and 2.75 Å and 2 Al at 2.52 and 2.60 Å. Al has 4 Fe (1 at 2.52, 2 at 2.54 and 1 at 2.60 Å), 5 Si (2 at 2.54, 2 at 2.61 and 1 at 2.82 Å) and 2 Al at 2.59 and 2.80 Å. Si1 has 6 Fe (2 at 2.26 and 4 at 2.46 Å), 3 Si (1 at 2.37 and 2 at 2.73 Å) and 2 Al at 2.82 Å. Si2 has 5 Fe (1 at 2.34 and 4 at 2.53 Å), 1 Si at 2.37 Å and 4 Al at 2.61 Å. Si3 has 4 Fe (2 at 2.31, 1 at 2.34 and 1 at 2.39 Å), 3 Si (2 at 2.49 and 1 at 2.73 Å) and 2 Al at 2.54 Å.", "Formation energy: −0.374 eV per atom, from ferromagnetic bcc Fe (space group Im-3m), fcc Al (space group Fm-3m) and Si (space group Fd-3m).", "Magnetism: no moments. No lower state came from starting with parallel or opposed spins.", "Band gap (OFR2): none, so it is a metal. Its electrons could fill whole bands, but these overlap the next by at least 1.53 eV. The density of states at the Fermi level, averaged over about 0.1 eV, is 0.19 per eV per atom."]}, "run_times": {"this_calculation": ["VASP, OFR2 single point, 3 runs (18 atoms, light settings): from 6.4 min (108 k-points) to 9.2 min (144 k-points) on 4 vCPUs (AMD EPYC), summing to 24 min.", "VASP, OFR2 single point, 17 runs: from 4.5 min (18 atoms, 96 k-points, spin-polarised, light settings) to 67 min (36 atoms, 72 k-points, spin-polarised, light settings) on 16 vCPUs (AMD EPYC), summing to 4.2 h.", "The learned potential PET-OMat, finite-difference Hessian to precondition DFT's relaxation (18 atoms): 10 s on 4 vCPUs (AMD EPYC).", "VASP, OFR2 relaxation (18 atoms, 96 k-points, 5 steps): 11 min on 16 vCPUs (AMD EPYC).", "VASP, OFR2 single point with band energies (18 atoms, 192 k-points, bands at 131 k-points): 16 min on 16 vCPUs (AMD EPYC).", "Together these used 75 vCPU-hours."]}}